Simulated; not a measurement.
{"formula": "Cs3CaPb2Cl9", "space_group": "P-3m1", "property": "band gap", "method": {"name": "HSE06, without phonons or spin–orbit coupling, but for the values that name the coupling", "program": "dft", "known_error": "In our tests on ten halides of Tl or Pb, HSE06 without spin–orbit coupling missed the measured gap by 0.3 eV on average, either way."}, "notes": ["The change that spin–orbit coupling makes to the gap is from HSE06 made self-consistent with it.", "In our tests on five halides of Tl or Pb, HSE06's gap with the coupling was 0.4 to 1.0 eV narrower than the measured one."], "values": {"band_gap_eV": 4.24, "gap_type": "direct", "valence_top_at": "Γ", "conduction_bottom_at": "Γ", "least_direct_gap_eV": 4.24, "band_gap_with_spin_orbit_eV": 3.25, "least_direct_gap_with_spin_orbit_eV": 3.25}, "structure": {"cell": {"a": 7.839, "c": 9.601}, "sites": [["Cs", "1a", 0, 0, 0], ["Cs", "2d", "1/3", "2/3", 0.3343], ["Ca", "1b", 0, 0, 0.5], ["Pb", "2d", "1/3", "2/3", 0.8267], ["Cl", "3e", 0.5, 0, 0], ["Cl", "6i", 0.1613, 0.8387, 0.6608]], "relaxed_in": "r²SCAN+rVV10", "starting_structure": "a calculated one from the Alexandria database"}, "ground_state": {"method": "r²SCAN+rVV10", "program": "dft", "energy_above_hull_meV_per_atom": 23, "band_gap_eV": 3.78, "band_gap_with_spin_orbit_eV": 2.79, "magnetic_order": "none"}, "run_times": {"this_property": ["HSE06 single point with band energies (15 atoms, 18 k-points, bands at 1 k-point): 15 s on 16 vCPUs (Intel Xeon).", "HSE06 single point (15 atoms, 9 k-points): 9 s on 16 vCPUs (Intel Xeon).", "HSE06+SOC single point (15 atoms, 9 k-points): 39 s on 16 vCPUs (Intel Xeon).", "Together these used 17 vCPU-minutes."]}}